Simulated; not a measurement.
{"formula": "Cu2NpCl6", "space_group": "P2_1/c", "property": "relaxed structure and formation energy", "method": {"name": "r²SCAN+rVV10", "program": "dft", "known_error": "On compounds of Pa to Cm in our tests, with or without rVV10, it missed over 50 measured formation enthalpies by 0.07 to 0.08 eV per atom and 147 volumes by 2.2% on average."}, "notes": ["A learned potential took the relaxation's first steps, and DFT finished it. No distortion of lower symmetry was looked for, except any that an order of spins or orbitals brings, so the crystal may be unstable against one.", "The values with spin–orbit coupling rest on a further run, with no atom moved and the spins started along c. All the others leave it out. With Pa to Cm we haven't tested the coupling's effect on the formation energy against measurement, and it can differ much between functionals and between programs.", "The hull is built from a list of measured and predicted phases of these elements, in the same method. Most of those were relaxed by a learned potential and then loosely by DFT, which in a few left the potential's cell as it was.", "In our tests the cohesive energies of 22 transition metals missed by 0.4 eV per atom on average, and a compound carries its elements' errors in proportion.", "In our tests the cohesive energies of Th to Cm missed by up to 1 eV per atom.", "A label such as Cl1 counts that element's sites, in the structure's order.", "The formation energy is relative to fcc Cu, α-Np and Cl₂ molecules.", "r²SCAN binds monovalent Cu in halides too weakly against divalent Cu and the metal, by 0.3 to 0.5 eV for each Cu atom in our tests against measurement. So it makes the real CuCl, CuBr and CuI unstable, and halides with less Cu too stable.", "A partly filled 5f shell has several states in r²SCAN, and a calculation can end in one that is up to 0.1 eV per atom above the lowest, with another gap and another ranking of the magnetic orders.", "The moments on neptunium are the spins alone, without the orbital moment, which opposes the spin and is usually as large or larger. The real moments on neptunium, and their order, may be quite different, or they may vanish.", "Neptunium has no stable isotope, so this crystal is radioactive.", "r²SCAN+rVV10 can choose the wrong magnetic order, or give one to a crystal that really has none."], "caution": "Some of these results are doubtful; see the notes after them.", "values": {"formation_energy_eV_per_atom": -1.518, "energy_above_hull_meV_per_atom": 23, "cohesive_energy_eV_per_atom": 3.86, "band_gap_eV": 1.02, "gap_is_direct": true, "least_direct_gap_eV": 1.02, "density_g_per_cm3": 4.45, "volume_Å3_per_atom": 23.91, "magnetic_order": "ferromagnetic", "kind_of_order_is_decided_in_this_method": false, "net_moment_μB_per_formula_unit": 3.0, "formation_energy_with_spin_orbit_eV_per_atom": -1.512, "band_gap_with_spin_orbit_eV": 0.92, "dimensions_of_bonding": 3, "is_polar": false, "nearest_neighbours_Å": {"Cu–Cl": 2.24, "Np–Cl": 2.61}, "neighbours": {"Cu": "4 Cl (2 at 2.24, 1 at 2.29 and 1 at 2.42 Å) and 1 Np at 3.23 Å [CuCl₄ tetrahedron, angles 102 to 119°]", "Np": "6 Cl (2 at 2.61, 2 at 2.62 and 2 at 2.68 Å) and 2 Cu at 3.23 Å [NpCl₆ octahedron]", "Cl1": "1 Cu at 2.24 Å and 1 Np at 2.62 Å", "Cl2": "1 Cu at 2.24 Å and 1 Np at 2.61 Å", "Cl3": "2 Cu at 2.29 and 2.42 Å (126° apart) and 1 Np at 2.68 Å"}, "lowest_mixture_of_other_formulas": [{"formula": "NpCl3", "space_group": "P6_3/m", "share_of_atoms": 0.444, "formation_energy_eV_per_atom": -2.533, "structure_is_from": "the Materials Project"}, {"formula": "Cu3Cl4", "space_group": "I-42m", "share_of_atoms": 0.389, "formation_energy_eV_per_atom": -0.725, "structure_is_from": "OQMD"}, {"formula": "CuCl2", "space_group": "C2/m", "share_of_atoms": 0.167, "formation_energy_eV_per_atom": -0.804, "structure_is_from": "the Materials Project"}], "energy_above_that_mixture_meV_per_atom": 23}, "structure": {"cell": {"a": 6.137, "b": 6.291, "c": 12.491, "beta": 116.8}, "sites": [["Cu", "4e", 0.4434, 0.1587, 0.8463], ["Np", "2a", 0, 0, 0], ["Cl", "4e", 0.062, 0.1774, 0.8256], ["Cl", "4e", 0.2584, 0.6692, 0.0008], ["Cl", "4e", 0.4129, 0.1727, 0.1657]], "relaxed_in": "r²SCAN+rVV10", "before_relaxation": {"source": "a calculated one from the Alexandria database", "space_group": "P2_1/c", "cell": {"a": 6.405, "b": 6.914, "c": 13.472, "beta": 116.37}, "sites": [["Cu", "4e", 0.4618, 0.0962, 0.9], ["Np", "2a", 0, 0, 0], ["Cl", "4e", 0.086, 0.1571, 0.8405], ["Cl", "4e", 0.2511, 0.6965, 0.002], ["Cl", "4e", 0.3888, 0.1578, 0.1505]]}}, "notes_on_the_results": {"notes": ["The lowest orders that were compared lie within 1 meV per magnetic atom of each other, so in this method the crystal would order only below about 10 K, if at all, unless other pairs of spins couple more strongly.", "The crystal's relaxation moved far from the starting structure.", "Through its 4 Cl, Cu shares an edge with 1 Np, and corners with 2 Cu (Cu–Cl–Cu 126°) and 2 Np. Through its 6 Cl, Np shares edges with 2 Cu, and corners with 4 Cu.", "The crystal's strongest bonds, judged by their lengths, formed chains before its relaxation, and now form a three-dimensional network. A bond that joins them, Cu–Cl, has shortened from 3.61 to 2.42 Å.", "The magnetic order is undecided, since the lowest states are too close to rank with confidence.", "The band gap is direct, at the zone-boundary point k = (0.5, 0, 0). Both edges of the gap belong to the majority spin. The valence bands are as high at a point near k = (0.43, 0.03, −0.25), to within 0.01 eV. The conduction bands are as low at a point near k = (0.5, 0.3, 0), to within 0.01 eV. r²SCAN puts the filled 5f levels of neptunium too high and the empty ones too low, so the real gap may be much wider than r²SCAN's, as it was by 1.5 to 2 eV in our tests of three dioxides. Here k is in the reciprocal axes of the conventional cell."]}, "run_times": {"relaxation_and_ground_state": ["The learned potential PET-OMat, first guess at the structure, which DFT may not use (18 atoms): 8 s on 4 vCPUs (AMD EPYC).", "r²SCAN+rVV10 single point, 22 runs (spin-polarised): from 31 s (18 atoms, 24 k-points, light settings) to 4.2 min (36 atoms, 48 k-points) on 16 vCPUs, summing to 33 min.", "r²SCAN+rVV10 single point, 3 runs (18 atoms, light settings): from 72 s (18 k-points, spin-polarised) to 5.9 min (18 k-points) on 4 vCPUs, summing to 9.6 min.", "r²SCAN+rVV10 relaxation, 2 runs (18 atoms, spin-polarised): 2.2 min (24 k-points, 2 steps) and 9.6 min (18 k-points, 17 steps) on 16 vCPUs (Intel Xeon).", "r²SCAN+rVV10 single point with band energies, 3 runs (18 atoms, spin-polarised): from 51 s (18 k-points, bands at 19 k-points) to 2.2 min (96 k-points, bands at 36 k-points) on 16 vCPUs, summing to 5.1 min.", "r²SCAN+rVV10+SOC single point with band energies (18 atoms, 18 k-points, bands at 19 k-points): 2.9 min on 16 vCPUs (AMD EPYC).", "Together these used 15 vCPU-hours."]}}